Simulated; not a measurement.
{"formula": "Tl2NbBr6", "space_group": "P2_1/c", "property": "band gap", "method": {"name": "HSE06, without phonons or spin–orbit coupling", "program": "dft", "known_error": "In our one test on a magnet of a 4d or 5d metal HSE06's gap was about 2 eV wider than the measured one, and in 44 magnetic insulators of 3d metals it missed by 0.7 eV on average."}, "notes": ["The least direct gap is taken within one spin.", "Spin–orbit coupling, which is left out, may narrow this gap.", "In our tests on 202 insulators with thallium, it took 0.15 eV off the gap in the median, and up to 1.0.", "HSE06's band edges were sought on its k-mesh, at points where the ground state's bands lie at or near their edges, and where its own levels pointed to a narrower gap. So a place that symmetry doesn't fix is usually taken from those bands, and is only rough.", "An atomic sphere holds only a third to three quarters of a 4d or 5d ion's spin.", "Coordinates of k are in the reciprocal axes of the conventional cell.", "The remaining notes are on the crystal's structure and ground state.", "r²SCAN+rVV10 can choose the wrong magnetic order, or give one to a crystal that really has none."], "structure": {"cell": {"a": 7.153, "b": 7.178, "c": 12.821, "beta": 122.63}, "sites": [["Tl", "4e", 0.2724, 0.0453, 0.7569], ["Nb", "2a", 0, 0, 0], ["Br", "4e", 0.1943, -0.0054, 0.2397], ["Br", "4e", 0.2142, 0.7085, 0.0142], ["Br", "4e", 0.3169, 0.2041, 0.0212]], "relaxed_in": "r²SCAN+rVV10", "starting_structure": "a calculated one from the Alexandria database"}, "values": {"band_gap_eV": 1.18, "gap_type": "indirect", "valence_top_at": "near k = (0.5, 0.39, 0)", "conduction_bottom_at": "Γ", "least_direct_gap_eV": 1.36, "least_direct_gap_at": "zone-boundary point k = (0.5, 0, 0)", "band_gap_with_spin_orbit_eV": null, "sizes_of_the_largest_moments_within_atomic_spheres_μB": {"Nb": 0.69}}, "ground_state": {"method": "r²SCAN+rVV10", "program": "dft", "energy_above_hull_meV_per_atom": 0, "band_gap_eV": 0.2, "band_gap_with_spin_orbit_eV": 0.2, "magnetic_order": "ferromagnetic"}, "notes_on_the_results": {"notes": ["Both edges belong to the majority spin.", "HSE06 with spin–orbit coupling isn't set up here for magnets. The change that the coupling makes in r²SCAN+rVV10 would leave a gap of 1.18 eV, but what it does to this partly filled shell there needn't hold in HSE06."]}, "run_times": {"this_property": ["HSE06 single point with band energies, 2 runs (18 atoms, 18 k-points, bands at 7 k-points, spin-polarised): 2.9 to 3.0 min each on 16 vCPUs (Intel Xeon)."]}}